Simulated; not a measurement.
{"material": "monolayer MoSi₂N₄ on Cu(100)", "family": "contacts to monolayer semiconductors", "design": {"channel": "MoSi2N4", "contact": "Cu", "face": "(100)"}, "system": "monolayer MoSi₂N₄ on Cu(100)", "channel": "MoSi₂N₄", "contact": "Cu", "contact_structure": "fcc", "contact_face": "(100)", "method": "One unstrained sheet on a slab of the contact, relaxed in r²SCAN+rVV10 by our DFT code, with 0.1 eV of Gaussian smearing, from a structure that the learned potential PET-MAD had chosen and relaxed. The free sheet's HSE06 band edges, with spin–orbit shifts from r²SCAN in VASP, are placed by the electrostatic potential at the sheet's innermost atoms. The values are the cells' weighted mean.", "check_against_measurements": {"summary": "Against published spectra of 18 monolayers on clean conductors (such as those of Bruix et al.), hole barriers were 0.20 eV off (root mean square, and 0.64 at worst), and the change from one channel to another 0.13 eV off, while three monolayer transistors' electron barriers (Xing et al. and Liu et al.) were 0.16 to 0.63 eV under the calculated ones. The change from one contact to another is much less sure: in those spectra it was 0.23 eV off, no better than predicting no change (0.20), and in devices, mostly of thicker flakes that were calculated as one sheet, it was 0.34 eV off against 0.42, a gain that rests on one laboratory's series, with only 5 of 14 large calculated changes measured at half their size or more. One more measured contact gave no result, as its relaxation didn't settle. A later comparison, with one spectrum each of MoSSe, WSSe, PtTe₂, phosphorene, arsenene and PbI₂ (such as that of Sakano et al.), was worse: their hole barriers were 0.38 eV off (0.73 for phosphorene), and a change of channel 0.41 eV, against 0.73 for predicting none. Beyond those, only the dichalcogenides of Mo and W, PtSe₂, InSe and GaSe were compared. The other properties, the metallic compounds and most of the other contacts weren't.", "properties": {"electron barrier": {"bar": "missed, with an error of 0.23 eV in a change of contact in spectra, against 0.20 for predicting no change, though it met the bar in devices and, over all the spectra, for a change of channel", "least_change_taken_as_resolved": "0.45 eV"}, "hole barrier": {"bar": "missed, with an error of 0.23 eV in a change of contact in spectra, against 0.20 for predicting no change, though it met the bar in devices and, over all the spectra, for a change of channel", "least_change_taken_as_resolved": "0.45 eV"}}, "failed": {"a barrier's change between two contacts, against spectra": "an error in a change of 0.23 eV, against a bar of 0.40 and 0.20 for predicting no change, though it beat that against devices"}}, "limits": "This is an ideal, clean and static contact to an undoped sheet, unlike a metal that is evaporated straight onto one. The free sheet's edges are moved rigidly, which leaves out the contact's screening of the gap and the mixing of their states. Barriers read from transistors can be far lower. Only pure Fe, Co and Ni have spin, and no charge density wave is looked for, though a contact's free top layer can relax into one. The sheet can shift one thin slab's work function by up to about 0.3 eV.", "definitions": "The electron barrier is the sheet's conduction edge less the Fermi level, and the hole barrier the Fermi level less its valence edge. The spacing is between the two facing planes of atoms. The work of separation parts the two without letting either relax.", "free_sheet": {"structure": "MoSi₂N₄ type (α₁)", "lattice_A": [2.889, 2.889], "ionisation_energy_eV": 5.873, "electron_affinity_eV": 3.496}, "values": {"electron_barrier_eV": 0.118, "hole_barrier_eV": 2.259, "work_function_of_slab_underside_eV": 4.601, "vacuum_level_change_on_adding_sheet_eV": -0.989, "rigid_work_of_separation_J_per_m2": 0.501, "spacing_between_outer_planes_A": 2.845}, "cells": [{"contact_thickness": "5 planes", "contact_strains": [0.004, -0.0063], "area_A2": 50.61, "weight": 0.5, "values": {"electron_barrier_eV": 0.098, "hole_barrier_eV": 2.279, "work_function_of_slab_underside_eV": 4.547, "vacuum_level_change_on_adding_sheet_eV": -0.956, "rigid_work_of_separation_J_per_m2": 0.504, "spacing_between_outer_planes_A": 2.838}, "largest_force_eV_per_A": 0.02, "structure_from_learned_potential": {"cell_A": [[0.0, 5.004, 0.0], [-10.113, -2.502, 0.0], [0.0, 0.0, 30.446]], "symbols": ["Mo", "N", "Si", "N", "N", "Si", "N", "Mo", "N", "Si", "N", "N", "Si", "N", "Mo", "N", "Si", "N", "N", "Si", "N", "Mo", "N", "Si", "N", "N", "Si", "N", "Mo", "N", "Si", "N", "N", "Si", "N", "Mo", "N", "Si", "N", "N", "Si", "N", "Mo", "N", "Si", "N", "N", "Si", "N", "Cu", "Cu", "Cu", "Cu", "Cu", "Cu", "Cu", "Cu", "Cu", "Cu", "Cu", "Cu", "Cu", "Cu", "Cu", "Cu", "Cu", "Cu", "Cu", "Cu", "Cu", "Cu", "Cu", "Cu", "Cu", "Cu", "Cu", "Cu", "Cu", "Cu", "Cu", "Cu", "Cu", "Cu", "Cu", "Cu", "Cu", "Cu", "Cu", "Cu"], "positions_A": [[-18.586, 1.684, 19.948], [-18.588, 3.353, 21.205], [-18.588, 3.353, 22.942], [-17.143, 2.52, 23.446], [-18.591, 3.351, 18.676], [-18.587, 3.354, 16.981], [-17.149, 2.518, 16.426], [-15.696, 1.684, 19.948], [-15.699, 3.353, 21.205], [-15.699, 3.353, 22.942], [-14.254, 2.52, 23.445], [-15.704, 3.354, 18.676], [-15.699, 3.352, 16.98], [-14.259, 2.518, 16.437], [-17.143, 4.186, 19.948], [-17.143, 5.855, 21.205], [-17.143, 5.856, 22.942], [-15.698, 5.022, 23.446], [-17.137, 5.856, 18.676], [-17.135, 5.855, 16.98], [-15.685, 5.02, 16.426], [-12.808, 1.684, 19.948], [-12.81, 3.352, 21.205], [-12.809, 3.353, 22.942], [-11.364, 2.52, 23.445], [-12.811, 3.355, 18.675], [-12.807, 3.351, 16.977], [-11.36, 2.517, 16.444], [-14.254, 4.186, 19.948], [-14.254, 5.855, 21.205], [-14.254, 5.855, 22.942], [-12.809, 5.022, 23.446], [-14.25, 5.854, 18.676], [-14.247, 5.857, 16.981], [-12.802, 5.02, 16.42], [-9.919, 1.684, 19.948], [-9.92, 3.352, 21.205], [-9.92, 3.353, 22.942], [-8.475, 2.52, 23.446], [-9.916, 3.355, 18.675], [-9.914, 3.351, 16.978], [-8.462, 2.518, 16.437], [-11.363, 4.185, 19.948], [-11.365, 5.855, 21.205], [-11.365, 5.855, 22.942], [-9.92, 5.022, 23.446], [-11.364, 5.852, 18.677], [-11.361, 5.857, 16.983], [-9.92, 5.02, 16.42], [-0.041, 0.002, 14.044], [-2.489, 0.002, 14.042], [-4.95, -0.0, 14.103], [-7.461, 0.0, 14.155], [0.056, 2.504, 14.17], [-2.576, 2.504, 14.17], [-5.175, 2.503, 14.155], [-7.691, 2.502, 14.105], [-8.848, 1.251, 12.355], [-1.264, 3.753, 12.355], [-3.792, 3.753, 12.355], [-6.32, -1.251, 12.355], [-8.848, -1.251, 12.355], [-1.264, 1.251, 12.355], [-3.792, 1.251, 12.355], [-6.32, 1.251, 12.355], [-7.584, 0.0, 10.548], [-10.112, 0.0, 10.548], [-2.528, 2.502, 10.548], [-5.056, 2.502, 10.548], [-7.584, 2.502, 10.548], [-10.112, 2.502, 10.548], [-2.528, 0.0, 10.548], [-5.056, 0.0, 10.548], [-6.32, -1.251, 8.739], [-8.848, -1.251, 8.739], [-1.264, 1.251, 8.739], [-3.792, 1.251, 8.739], [-6.32, 1.251, 8.739], [-8.848, 1.251, 8.739], [-1.264, 3.753, 8.739], [-3.792, 3.753, 8.739], [-5.056, 2.502, 7.0], [-7.584, 2.502, 7.0], [0.0, 0.0, 7.0], [-2.528, 0.0, 7.0], [-5.056, 0.0, 7.0], [-7.584, 0.0, 7.0], [0.0, 2.502, 7.0], [-2.528, 2.502, 7.0]]}, "structure_after_dft": {"cell_A": [[0.0, 5.004, 0.0], [-10.113, -2.502, 0.0], [0.0, 0.0, 30.446]], "symbols": ["Mo", "N", "Si", "N", "N", "Si", "N", "Mo", "N", "Si", "N", "N", "Si", "N", "Mo", "N", "Si", "N", "N", "Si", "N", "Mo", "N", "Si", "N", "N", "Si", "N", "Mo", "N", "Si", "N", "N", "Si", "N", "Mo", "N", "Si", "N", "N", "Si", "N", "Mo", "N", "Si", "N", "N", "Si", "N", "Cu", "Cu", "Cu", "Cu", "Cu", "Cu", "Cu", "Cu", "Cu", "Cu", "Cu", "Cu", "Cu", "Cu", "Cu", "Cu", "Cu", "Cu", "Cu", "Cu", "Cu", "Cu", "Cu", "Cu", "Cu", "Cu", "Cu", "Cu", "Cu", "Cu", "Cu", "Cu", "Cu", "Cu", "Cu", "Cu", "Cu", "Cu", "Cu", "Cu"], "positions_A": [[-18.602, 1.7, 20.14], [-18.602, 3.368, 21.384], [-18.603, 3.368, 23.119], [-17.158, 2.534, 23.615], [-18.604, 3.367, 18.895], [-18.604, 3.37, 17.163], [-17.162, 2.536, 16.668], [-15.713, 1.7, 20.14], [-15.714, 3.369, 21.384], [-15.714, 3.368, 23.118], [-14.269, 2.534, 23.615], [-15.715, 3.369, 18.895], [-15.715, 3.37, 17.164], [-14.272, 2.536, 16.675], [-17.159, 4.202, 20.14], [-17.158, 5.871, 21.384], [-17.158, 5.87, 23.119], [-15.714, 5.036, 23.615], [-17.157, 5.871, 18.895], [-17.157, 5.872, 17.164], [-15.71, 5.038, 16.668], [-12.824, 1.7, 20.14], [-12.824, 3.369, 21.384], [-12.824, 3.368, 23.118], [-11.38, 2.534, 23.615], [-12.825, 3.371, 18.895], [-12.825, 3.37, 17.164], [-11.38, 2.536, 16.678], [-14.269, 4.203, 20.14], [-14.269, 5.87, 21.384], [-14.269, 5.87, 23.119], [-12.824, 5.036, 23.615], [-14.268, 5.869, 18.895], [-14.268, 5.872, 17.163], [-12.823, 5.038, 16.663], [-9.935, 1.7, 20.14], [-9.935, 3.369, 21.384], [-9.935, 3.368, 23.118], [-8.49, 2.534, 23.615], [-9.935, 3.371, 18.895], [-9.934, 3.37, 17.164], [-8.488, 2.536, 16.675], [-11.38, 4.203, 20.14], [-11.379, 5.87, 21.384], [-11.38, 5.87, 23.119], [-9.935, 5.036, 23.615], [-11.38, 5.868, 18.894], [-11.38, 5.872, 17.163], [-9.936, 5.038, 16.663], [-0.011, -0.001, 13.809], [-2.516, -0.001, 13.81], [-5.026, -0.0, 13.824], [-7.552, 0.0, 13.843], [0.014, 2.502, 13.854], [-2.542, 2.502, 13.854], [-5.088, 2.502, 13.841], [-7.613, 2.502, 13.822], [-8.848, 1.251, 12.099], [-1.264, 3.753, 12.099], [-3.792, 3.753, 12.099], [-6.32, -1.251, 12.099], [-8.848, -1.251, 12.099], [-1.264, 1.251, 12.099], [-3.792, 1.251, 12.099], [-6.32, 1.251, 12.099], [-7.584, 0.0, 10.305], [-10.112, 0.0, 10.305], [-2.528, 2.502, 10.305], [-5.056, 2.502, 10.305], [-7.584, 2.502, 10.305], [-10.112, 2.502, 10.305], [-2.528, 0.0, 10.305], [-5.056, 0.0, 10.305], [-6.32, -1.251, 8.513], [-8.848, -1.251, 8.513], [-1.264, 1.251, 8.513], [-3.792, 1.251, 8.513], [-6.32, 1.251, 8.513], [-8.848, 1.251, 8.513], [-1.264, 3.753, 8.513], [-3.792, 3.753, 8.513], [-5.056, 2.502, 6.781], [-7.584, 2.502, 6.781], [0.0, 0.0, 6.781], [-2.528, 0.0, 6.781], [-5.056, 0.0, 6.781], [-7.584, 0.0, 6.781], [0.0, 2.502, 6.781], [-2.528, 2.502, 6.781]]}}, {"contact_thickness": "6 planes", "contact_strains": [0.004, -0.0063], "area_A2": 50.61, "weight": 0.5, "values": {"electron_barrier_eV": 0.138, "hole_barrier_eV": 2.239, "work_function_of_slab_underside_eV": 4.654, "vacuum_level_change_on_adding_sheet_eV": -1.021, "rigid_work_of_separation_J_per_m2": 0.498, "spacing_between_outer_planes_A": 2.853}, "largest_force_eV_per_A": 0.006, "structure_from_learned_potential": {"cell_A": [[0.0, 5.004, 0.0], [-10.113, -2.502, 0.0], [0.0, 0.0, 32.243]], "symbols": ["Mo", "N", "Si", "N", "N", "Si", "N", "Mo", "N", "Si", "N", "N", "Si", "N", "Mo", "N", "Si", "N", "N", "Si", "N", "Mo", "N", "Si", "N", "N", "Si", "N", "Mo", "N", "Si", "N", "N", "Si", "N", "Mo", "N", "Si", "N", "N", "Si", "N", "Mo", "N", "Si", "N", "N", "Si", "N", "Cu", "Cu", "Cu", "Cu", "Cu", "Cu", "Cu", "Cu", "Cu", "Cu", "Cu", "Cu", "Cu", "Cu", "Cu", "Cu", "Cu", "Cu", "Cu", "Cu", "Cu", "Cu", "Cu", "Cu", "Cu", "Cu", "Cu", "Cu", "Cu", "Cu", "Cu", "Cu", "Cu", "Cu", "Cu", "Cu", "Cu", "Cu", "Cu", "Cu", "Cu", "Cu", "Cu", "Cu", "Cu", "Cu", "Cu", "Cu"], "positions_A": [[-9.924, -0.819, 21.745], [-9.925, 0.85, 23.003], [-9.926, 0.85, 24.74], [-8.48, 0.017, 25.243], [-9.922, 0.852, 20.473], [-9.92, 0.849, 18.776], [-8.468, 0.016, 18.235], [-7.036, -0.819, 21.746], [-7.035, 0.85, 23.003], [-7.036, 0.851, 24.74], [-5.591, 0.017, 25.243], [-7.03, 0.851, 20.474], [-7.028, 0.85, 18.778], [-5.578, 0.016, 18.225], [-8.479, 1.684, 21.746], [-8.481, 3.352, 23.003], [-8.481, 3.353, 24.74], [-7.036, 2.519, 25.243], [-8.484, 3.351, 20.474], [-8.48, 3.354, 18.779], [-7.042, 2.518, 18.224], [-4.146, -0.819, 21.745], [-4.146, 0.85, 23.003], [-4.147, 0.85, 24.74], [-2.702, 0.017, 25.243], [-4.143, 0.849, 20.474], [-4.14, 0.852, 18.779], [-2.695, 0.016, 18.219], [-5.589, 1.684, 21.746], [-5.592, 3.352, 23.003], [-5.592, 3.353, 24.74], [-4.146, 2.519, 25.243], [-5.596, 3.353, 20.473], [-5.592, 3.353, 18.778], [-4.152, 2.518, 18.235], [-1.256, -0.819, 21.745], [-1.258, 0.85, 23.003], [-1.258, 0.85, 24.74], [0.188, 0.017, 25.243], [-1.257, 0.847, 20.475], [-1.254, 0.852, 18.781], [0.187, 0.016, 18.219], [-2.701, 1.683, 21.745], [-2.702, 3.352, 23.003], [-2.702, 3.353, 24.74], [-1.257, 2.519, 25.243], [-2.704, 3.354, 20.472], [-2.7, 3.351, 18.775], [-1.253, 2.517, 18.242], [0.055, 0.002, 15.967], [-2.577, 0.002, 15.967], [-5.176, 0.0, 15.952], [-7.691, -0.0, 15.903], [-0.04, 2.505, 15.844], [-2.488, 2.505, 15.843], [-4.948, 2.502, 15.903], [-7.461, 2.502, 15.953], [-8.848, 1.251, 14.153], [-1.264, 3.753, 14.153], [-3.792, 3.753, 14.153], [-6.32, -1.251, 14.153], [-8.848, -1.251, 14.153], [-1.264, 1.251, 14.153], [-3.792, 1.251, 14.153], [-6.32, 1.251, 14.153], [-7.584, 0.0, 12.346], [-10.112, 0.0, 12.346], [-2.528, 2.502, 12.346], [-5.056, 2.502, 12.346], [-7.584, 2.502, 12.346], [-10.112, 2.502, 12.346], [-2.528, 0.0, 12.346], [-5.056, 0.0, 12.346], [-6.32, -1.251, 10.549], [-8.848, -1.251, 10.549], [-1.264, 1.251, 10.549], [-3.792, 1.251, 10.549], [-6.32, 1.251, 10.549], [-8.848, 1.251, 10.549], [-1.264, 3.753, 10.549], [-3.792, 3.753, 10.549], [-5.056, 2.502, 8.742], [-7.584, 2.502, 8.742], [0.0, 0.0, 8.742], [-2.528, 0.0, 8.742], [-5.056, 0.0, 8.742], [-7.584, 0.0, 8.742], [0.0, 2.502, 8.742], [-2.528, 2.502, 8.742], [-3.792, 1.251, 7.0], [-6.32, 1.251, 7.0], [-8.848, 1.251, 7.0], [-1.264, 3.753, 7.0], [-3.792, 3.753, 7.0], [-6.32, -1.251, 7.0], [-8.848, -1.251, 7.0], [-1.264, 1.251, 7.0]]}, "structure_after_dft": {"cell_A": [[0.0, 5.004, 0.0], [-10.113, -2.502, 0.0], [0.0, 0.0, 32.243]], "symbols": ["Mo", "N", "Si", "N", "N", "Si", "N", "Mo", "N", "Si", "N", "N", "Si", "N", "Mo", "N", "Si", "N", "N", "Si", "N", "Mo", "N", "Si", "N", "N", "Si", "N", "Mo", "N", "Si", "N", "N", "Si", "N", "Mo", "N", "Si", "N", "N", "Si", "N", "Mo", "N", "Si", "N", "N", "Si", "N", "Cu", "Cu", "Cu", "Cu", "Cu", "Cu", "Cu", "Cu", "Cu", "Cu", "Cu", "Cu", "Cu", "Cu", "Cu", "Cu", "Cu", "Cu", "Cu", "Cu", "Cu", "Cu", "Cu", "Cu", "Cu", "Cu", "Cu", "Cu", "Cu", "Cu", "Cu", "Cu", "Cu", "Cu", "Cu", "Cu", "Cu", "Cu", "Cu", "Cu", "Cu", "Cu", "Cu", "Cu", "Cu", "Cu", "Cu", "Cu"], "positions_A": [[-9.94, -0.798, 21.956], [-9.94, 0.869, 23.201], [-9.94, 0.869, 24.935], [-8.495, 0.035, 25.431], [-9.939, 0.871, 20.711], [-9.939, 0.871, 18.979], [-8.493, 0.036, 18.492], [-7.051, -0.798, 21.956], [-7.05, 0.87, 23.2], [-7.05, 0.869, 24.935], [-5.606, 0.035, 25.431], [-7.049, 0.87, 20.711], [-7.049, 0.871, 18.979], [-5.603, 0.037, 18.485], [-8.495, 1.704, 21.956], [-8.496, 3.372, 23.2], [-8.495, 3.372, 24.935], [-7.051, 2.538, 25.431], [-8.497, 3.371, 20.711], [-8.496, 3.373, 18.979], [-7.054, 2.539, 18.485], [-4.162, -0.799, 21.956], [-4.161, 0.87, 23.2], [-4.161, 0.87, 24.935], [-2.717, 0.035, 25.431], [-4.16, 0.869, 20.711], [-4.16, 0.871, 18.979], [-2.715, 0.037, 18.48], [-5.606, 1.704, 21.956], [-5.606, 3.372, 23.201], [-5.606, 3.372, 24.935], [-4.161, 2.538, 25.431], [-5.608, 3.372, 20.711], [-5.608, 3.373, 18.979], [-4.164, 2.539, 18.491], [-1.272, -0.799, 21.956], [-1.272, 0.87, 23.2], [-1.272, 0.87, 24.935], [0.173, 0.035, 25.431], [-1.272, 0.868, 20.711], [-1.272, 0.871, 18.979], [0.171, 0.037, 18.48], [-2.716, 1.704, 21.956], [-2.717, 3.372, 23.201], [-2.717, 3.372, 24.935], [-1.272, 2.538, 25.431], [-2.718, 3.373, 20.711], [-2.717, 3.373, 18.979], [-1.272, 2.539, 18.494], [0.013, -0.0, 15.655], [-2.542, -0.0, 15.655], [-5.088, -0.0, 15.643], [-7.613, -0.0, 15.624], [-0.011, 2.501, 15.611], [-2.516, 2.501, 15.611], [-5.027, 2.502, 15.625], [-7.553, 2.502, 15.643], [-8.848, 1.251, 13.899], [-1.264, 3.753, 13.899], [-3.792, 3.753, 13.899], [-6.32, -1.251, 13.899], [-8.848, -1.251, 13.899], [-1.264, 1.251, 13.899], [-3.792, 1.251, 13.899], [-6.32, 1.251, 13.899], [-7.584, 0.0, 12.108], [-10.112, 0.0, 12.108], [-2.528, 2.502, 12.108], [-5.056, 2.502, 12.108], [-7.584, 2.502, 12.108], [-10.112, 2.502, 12.108], [-2.528, 0.0, 12.108], [-5.056, 0.0, 12.108], [-6.32, -1.251, 10.322], [-8.848, -1.251, 10.322], [-1.264, 1.251, 10.322], [-3.792, 1.251, 10.322], [-6.32, 1.251, 10.322], [-8.848, 1.251, 10.322], [-1.264, 3.753, 10.322], [-3.792, 3.753, 10.322], [-5.056, 2.502, 8.532], [-7.584, 2.502, 8.532], [0.0, 0.0, 8.532], [-2.528, 0.0, 8.532], [-5.056, 0.0, 8.532], [-7.584, 0.0, 8.532], [0.0, 2.502, 8.532], [-2.528, 2.502, 8.532], [-3.792, 1.251, 6.797], [-6.32, 1.251, 6.797], [-8.848, 1.251, 6.797], [-1.264, 3.753, 6.797], [-3.792, 3.753, 6.797], [-6.32, -1.251, 6.797], [-8.848, -1.251, 6.797], [-1.264, 1.251, 6.797]]}}], "notes_on_the_results": {"notes": ["in the slab's own method the sheet's conduction edge lies at +0.05 eV from the Fermi level, so with 0.1 eV of smearing electrons enter that band and hold the Fermi level there; the electron barrier uses HSE06's edge with its spin–orbit shift, which lies at +0.07 eV from that one"]}, "run_times": ["starting structure from the learned potential PET-MAD, 2 runs (89 to 97 atoms): 116 to 126 s each on 16 vCPUs (AMD EPYC).", "r²SCAN+rVV10 relaxation in our DFT code (89 atoms): 1,310 s on 16 vCPUs (Intel Xeon).", "r²SCAN+rVV10 single point in our DFT code, 2 runs (89 to 97 atoms): 143 to 170 s each on 60 vCPUs (AMD EPYC, Intel Xeon).", "r²SCAN+rVV10 single points on the whole and its two parts in our DFT code (89 atoms): 163 s on 16 vCPUs (Intel Xeon).", "r²SCAN+rVV10 relaxation in our DFT code (97 atoms): 401 s on 60 vCPUs (AMD EPYC).", "r²SCAN+rVV10 single points on the whole and its two parts in our DFT code (97 atoms): 98 s on 60 vCPUs (AMD EPYC)."]}